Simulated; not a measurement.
{"formula": "Ca4Sb2O", "space_group": "I4/mmm", "property": "point defect", "of": {"defect": "interstitial Ca"}, "method": {"name": "r²SCAN+rVV10 supercell at one k-point, searched from several starting structures in PBEsol, relaxed in VASP, given its energies by single points in our DFT code, corrected for its size, and set against HSE06's band edges", "program": "VASP 6.6.1 for the supercells' structures, with our DFT code for their energies, our DFT code for the band edges and the permittivity, and pydefect 0.10.1 for the correction", "known_error": "This sort of defect wasn't checked systematically, but donors' levels deeper than 0.1 eV were 0.4 eV from measured ones on average, and anion vacancies' 0.6 eV; formation energies were 0.5 eV off for Schottky and Frenkel pairs, nearly all in halides, and a like calculation of neutral oxygen vacancies was 0.8 eV off. All those tests but the oxygen vacancies' had VASP's energies for the supercells, and not our DFT code's. The cells weren't relaxed again in our DFT code, which would usually change the energies only slightly."}, "notes": ["Charges from +2 to 0 were calculated, in a supercell of 49 atoms whose images lie 10.4 Å apart. There, at one mean-value k-point, away from Γ, VASP relaxed six defect structures with PBEsol, and then, with r²SCAN+rVV10, the best at each charge that the defect held. A relaxation stops, often at its first step in the second functional, once it is predicted to gain under 4 meV more in the first or 8 meV in the second, and that gain is counted. One that runs out of steps may have up to 50 meV left. The size correction (after Kumagai and Oba) uses a static permittivity of 17 to 33 by axis.", "Only its likeliest places were calculated, so a lower one may have been missed. Only the nearest neighbours are listed, so longer bonds may be left out.", "The remaining notes are on the crystal's structure and ground state.", "The gap in r²SCAN+rVV10 is typically 20 to 30% too narrow, by our tests.", "With spin–orbit coupling a gap in r²SCAN+rVV10 is usually too narrow, so it needn't be nearer the real one than the gap without."], "caution": "Some of these results are doubtful; see the notes after them.", "values": {"host_band_gap_eV": 1.54, "stable_charges": [2, 1, 0], "further_charges_may_be_stable": true, "transition_levels": [{"charges": "+2/+1", "above_valence_band_eV": 1.51, "below_conduction_band_eV": 0.03, "kind": "shallow donor"}, {"charges": "+1/0", "above_valence_band_eV": 1.53, "below_conduction_band_eV": 0.01, "kind": "shallow donor"}], "formation_energy_with_fermi_level_at_valence_band_top_eV": {"+2": -0.49, "+1": 1.02, "0": 2.55}, "formation_energy_with_fermi_level_in_mid_gap_eV": 1.05, "growth_for_these_energies": {"favours_the_defect": "most", "chemical_potentials_from_elements_at_0_K_eV": {"Ca": 0.0}, "in_equilibrium_with": ["elemental Ca"]}, "opposite_growth": {"chemical_potentials_from_elements_at_0_K_eV": {"Ca": -2.2}, "in_equilibrium_with": ["elemental Sb", "solid CaO from the Materials Project"], "adds_to_formation_energy_eV": 2.2}}, "structure": {"cell": {"a": 4.668, "c": 16.212}, "sites": [["Ca", "4c", 0, 0.5, 0], ["Ca", "4e", 0, 0, 0.1651], ["Sb", "4e", 0, 0, 0.3607], ["O", "2a", 0, 0, 0]], "relaxed_in": "r²SCAN+rVV10", "starting_structure": "a measured one from the Crystallography Open Database"}, "ground_state": {"method": "r²SCAN+rVV10", "program": "our DFT code", "energy_above_hull_meV_per_atom": 0, "magnetic_order": "none"}, "notes_on_the_results": {"notes": ["Aligned by the mean electrostatic potential, HSE06's valence-band top lies 0.18 eV below r²SCAN+rVV10's, and its conduction-band bottom 0.15 eV above r²SCAN+rVV10's, whose gap is 1.21 eV with the supercell's settings. These values leave out spin–orbit coupling, which narrows the ground state's gap by 0.18 eV. Unless it is said below, a deep level stays put while those edges move, so its depth changes by that edge's shift.", "The formation energies and levels are from single points in our DFT code with r²SCAN+rVV10, at the same k-point, on the structures that VASP relaxed: the perfect cell's and the defect's at a charge of +2. The elements' energies are our DFT code's too, as the chemical potentials are. The structures, the spins, the orbitals that decide which states count and the band masses are VASP's. So are r²SCAN's own gap and band edges above.", "The level (+2/+1) is shallow: no deeper state of its electron was found by a search that began in PBEsol, and a hydrogen-like model with a calculated band mass of 0.26 free-electron masses binds it by roughly 0.031 eV. The level (+1/0) is shallow: no deeper state of its electron was found by a search that began in PBEsol, and a hydrogen-like model with a calculated band mass of 0.26 free-electron masses binds it by under 0.01 eV.", "At a charge of +2, it has 4 Sb at 2.95 Å and 4 Ca at 3.11 to 3.14 Å.", "No run was made at a negative charge, since the search stops where PBEsol shows no level of the defect's own for more electrons, so such a state isn't ruled out.", "O₂ is taken as no richer than at 1000 K and 1 bar, and all else is at 0 K. With the Fermi level less than 0.25 eV above the valence-band top its energy is below zero, so it would form until it had pushed the Fermi level back."]}, "run_times": {"this_property": ["Our DFT code, r²SCAN single point, 2 runs (7 atoms): 6 s (75 k-points) and 7 s (243 k-points) on 4 vCPUs (Intel Xeon Platinum 8488C).", "Our DFT code, r²SCAN single point with band energies, 5 runs (7 atoms, 75 k-points): from 4 s (bands at 5 k-points) to 8 s (bands at 55 k-points) on 4 vCPUs, summing to 29 s.", "Our DFT code, HSE06 single point with band energies (7 atoms, 147 k-points, bands at 2 k-points): 58 s on 16 vCPUs (AMD EPYC).", "Our DFT code, r²SCAN single point with band energies (7 atoms, 147 k-points, bands at 4 k-points): 7 s on 4 vCPUs (AMD EPYC).", "Our DFT code, r²SCAN DFPT Γ-point phonons, permittivity and Born charges with their ground state (7 atoms, 100 k-points, 600-point k-mesh for the density and further k-points of its own for the field's response): 37 s on 16 vCPUs (AMD EPYC).", "pydefect, finite-size charge corrections, 5 runs: 2 to 3 s each on 4 vCPUs (AMD EPYC), summing to 11 s.", "Our DFT code, r²SCAN+rVV10 single point, 2 runs (1 k-point): 47 s (49 atoms) and 50 s (50 atoms, charged cell) on 4 vCPUs (Intel Xeon).", "Our DFT code, r²SCAN+rVV10 single point with band energies (7 atoms, 147 k-points, bands at 4 k-points): 13 s on 4 vCPUs (Intel Xeon).", "Its runs, timed or not, include those on the perfect crystal, and any on an element, but not those behind its hull of competing phases."]}}